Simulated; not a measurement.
{"formula": "Ba2PdGa4Ge3", "space_group": "P-4m2", "property": "plasma frequency and Fermi velocity", "method": {"name": "r²SCAN", "program": "The DFT code and BoltzTraP2 26.3.1", "known_error": "In our tests on 28 metals, its plasma frequencies missed the measured ones by 13% in the median and were mostly too high, most of all in the magnets Fe and FeSn, at 1.7 and 2.6 times the measured."}, "notes": ["BoltzTraP2 interpolated the bands from 3969 irreducible k-points. The sums over the Fermi surface are at 300 K, without spin–orbit coupling. The plasma frequency is Drude's, unscreened. All electrons are taken to have one mean free path λ, which isn't calculated. Correlations that make electrons heavier are left out."], "values": {"plasma_frequency_eV": 2.94, "rms_fermi_velocity_1e5_m_per_s": 4.76, "resistivity_times_mean_free_path_1e-16_ohm_m2": 31.0, "lowest_plasma_frequency_eV": 1.52, "highest_plasma_frequency_eV": 3.44, "resistivity_times_mean_free_path_along_best_axis_1e-16_ohm_m2": 23.6, "resistivity_times_mean_free_path_along_worst_axis_1e-16_ohm_m2": 84.3}, "structure": {"cell": {"a": 4.615, "c": 10.536}, "sites": [["Ba", "2g", 0, 0.5, 0.2476], ["Pd", "1a", 0, 0, 0], ["Ga", "1c", 0.5, 0.5, 0.5], ["Ga", "1d", 0, 0, 0.5], ["Ga", "2g", 0, 0.5, 0.884], ["Ge", "1b", 0.5, 0.5, 0], ["Ge", "2g", 0, 0.5, 0.6282]], "relaxed_in": "r²SCAN", "starting_structure": "a calculated one from the Alexandria database"}, "ground_state": {"method": "r²SCAN", "program": "dft", "energy_above_hull_meV_per_atom": 85, "magnetic_order": "none"}, "notes_on_the_results": {"notes": ["The plasma frequency is 3.44 eV in the ab plane and 1.52 along c, with a root mean square of 2.94. On their own k-mesh, these sums have 0.33 states per eV and atom at the Fermi level.", "The resistivity times λ is 23.6 × 10⁻¹⁶ Ω m² in the ab plane and 84.3 along c, with a harmonic mean of 31.0."]}, "run_times": {"this_property": ["r²SCAN single point with band energies (10 atoms, 196 k-points, bands at 40 k-points): 24 s on 4 vCPUs (AMD EPYC).", "r²SCAN single point with band energies, 11 runs (10 atoms, 196 k-points): from 15 s (bands at 105 k-points) to 76 s (bands at 1,985 k-points) on 16 vCPUs (AMD EPYC), summing to 7.8 min.", "BoltzTraP2, band interpolation and Boltzmann transport, 5 runs (10 atoms, 5 bands): from 5 s (40 irreducible k-points) to 24 s (1,470 irreducible k-points) on 4 vCPUs (AMD EPYC), summing to 49 s.", "BoltzTraP2, band interpolation and Boltzmann transport (10 atoms, 5 bands, 3,969 irreducible k-points): 2.3 min on 32 vCPUs (AMD EPYC).", "Together these used 3.4 vCPU-hours."]}}